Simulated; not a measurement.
{"formula": "LaZnB5O10", "space_group": "P2_1/c", "property": "band gap under pressure", "method": {"name": "r²SCAN, from cells of slightly less and more volume with the shape and atoms relaxed, at 0 K", "program": "dft", "known_error": "In our tests of r²SCAN on nine mostly stiff crystals without moments, the gap's dE/d ln V was on average 1.0 eV from the measured one and its dE/dP 7 meV per GPa, though a soft crystal's error per GPa can be many times that."}, "notes": ["The remaining notes are on the crystal's structure and ground state.", "The gap in r²SCAN is typically 20 to 30% too narrow, by our tests."], "caution": "Some of these results are doubtful; see the notes after them.", "values": {"gap_slope_with_pressure_meV_per_GPa": 48.9, "gap_slope_with_log_volume_eV": -7.73, "least_direct_gap_slope_with_log_volume_eV": null, "hydrostatic_bulk_modulus_GPa": 158}, "structure": {"cell": {"a": 8.783, "b": 7.61, "c": 12.674, "beta": 131.26}, "sites": [["La", "4e", 0.0537, 0.1842, 0.2348], ["Zn", "4e", 0.4903, 0.5877, 0.8802], ["B", "4e", 0.0957, 0.6728, 0.6103], ["B", "4e", 0.1576, 0.5945, 0.0071], ["B", "4e", 0.2683, 0.0345, 0.0521], ["B", "4e", 0.3559, 0.5832, 0.2671], ["B", "4e", 0.4888, 0.1847, 0.9156], ["O", "4e", 0.0306, 0.7202, 0.9916], ["O", "4e", 0.085, 0.108, 0.9152], ["O", "4e", 0.1207, 0.5391, 0.8915], ["O", "4e", 0.2146, 0.7195, 0.2397], ["O", "4e", 0.2281, 0.5224, 0.6433], ["O", "4e", 0.3184, 0.6253, 0.5098], ["O", "4e", 0.3221, 0.5373, 0.1384], ["O", "4e", 0.3273, 0.0805, 0.8136], ["O", "4e", 0.4389, 0.1531, 0.4328], ["O", "4e", 0.44, 0.1545, 0.1276]], "relaxed_in": "r²SCAN", "starting_structure": "a measured one from the Crystallography Open Database"}, "ground_state": {"method": "r²SCAN", "program": "dft", "energy_above_hull_meV_per_atom": 0, "band_gap_eV": 5.59, "magnetic_order": "none"}, "notes_on_the_results": {"notes": ["With 2% less and more volume (steps of 0.02 in ln V), and the shape and atoms relaxed, the pressure changes by +3.30 and −3.02 GPa, which is a bulk modulus of 158 GPa. Each 1% of volume changes a by 0.43%, b by 0.31% and c by 0.44%, and the angles too.", "The r²SCAN gap changes by +150 meV when squeezed and by −160 meV when stretched, so dE/d ln V is −7.73 eV and dE/dP is 48.9 meV per GPa.", "The least direct gap changes by +138 meV when squeezed and by −155 meV when stretched. Those make no single slope. The squeezed side alone gives a dE/d ln V of −6.90 eV and the stretched side −7.77, and neither counts as a result."]}, "run_times": {"this_property": ["r²SCAN relaxation in a fixed cell, 7 runs (68 atoms, 75 k-points): from 44 s (3 steps) to 80 s (6 steps) on 16 vCPUs (AMD EPYC), summing to 7.2 min.", "r²SCAN single point with band energies, 3 runs (68 atoms, 3×3×3 k-mesh, bands at 50 k-points): 31 to 34 s each on 16 vCPUs (AMD EPYC), summing to 97 s.", "Together these used 2.4 vCPU-hours."]}}